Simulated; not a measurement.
{"formula": "YSc2Mg8", "space_group": "C2/m", "property": "orbital make-up of the electronic states", "method": {"name": "r²SCAN, with Löwdin's projections of the states", "program": "our DFT code", "known_error": "In our tests on 61 crystals, our DFT code and VASP agreed within 0.05 eV on a centre and 1 point on a share nine times in ten, but another choice of orbitals often changes a share by 10 to 60% of itself, and typically moves a centre by 0.1 eV, or by 0.3 for an early metal's d and 0.7 for a metal's p."}, "notes": ["Our DFT code projects the states on free atoms' orbitals, made orthogonal by Löwdin's method, and our own script averages over energy, so counts and shares are approximate.", "A shell's centre is the mean energy of the middle 80% of its filled states, over all its element's atoms, and its marks are the means around their 10% and 90% points. Its count includes its share of the bonds, so a formally empty shell has one too.", "Energies are from the Fermi level, and states are counted down to −17 eV. A shell may have gaps between its marks, so its centre is a mean and needn't be a level. Weight in a distant band can pull a mark far out, and the centre too.", "Densities of states are of both spins, and are converged to about 5%, except beside narrow peaks and in dips. Those at the Fermi level are averaged over about 0.1 eV, so beside a steep edge they take in its tail.", "The d shells of Y and Sc are wide enough to take in part of the neighbours' states, so their weight in the filled states and at the Fermi level can be too high."], "caution": "Some of these results are doubtful; see the notes after them.", "structure": {"cell": {"a": 14.943, "b": 5.122, "c": 7.829, "beta": 119.15}, "sites": [["Y", "2a", 0, 0, 0], ["Sc", "4i", 0.2722, 0, 0.3758], ["Mg", "4i", 0.0928, 0, 0.4696], ["Mg", "4i", 0.1874, 0, 0.9086], ["Mg", "4i", 0.3596, 0, 0.8183], ["Mg", "4i", 0.4604, 0, 0.2733]], "relaxed_in": "r²SCAN", "starting_structure": "a calculated one from the Alexandria database"}, "values": {"filled_shells": {"Y 4d": {"electrons_per_atom": 3.0, "centre_eV": -1.29, "lower_mark_eV": -3.2, "upper_mark_eV": -0.2}, "Sc 3d": {"electrons_per_atom": 2.1, "centre_eV": -1.01, "lower_mark_eV": -2.7, "upper_mark_eV": -0.1}}, "states_at_the_fermi_level_per_eV_per_atom": 0.67, "mean_states_per_eV_per_atom_in_ranges_from_the_fermi_level": {"−1.5 to 0 eV": 0.6, "−0.3 to 0 eV": 0.67, "0 to 0.3 eV": 0.76, "0 to 1.5 eV": 0.79}, "shares_at_the_fermi_level_percent": {"Sc 3d": 43, "Y 4d": 17, "the rest": 40}, "states_at_the_fermi_level_per_eV_per_atom_of_its_element": {"Y 4d": 1.28, "Sc 3d": 1.57}}, "ground_state": {"method": "r²SCAN", "program": "our DFT code", "energy_above_hull_meV_per_atom": 49, "magnetic_order": "none", "kind_of_order_is_decided_in_this_method": false}, "notes_on_the_results": {"notes": ["Within 1.5 eV of the Fermi level the density of states, per eV and atom and averaged over about 0.1 eV, is highest (1.00) at the upper end of that range. Within 1.5 eV of the Fermi level it is lowest (0.46) at −1.35 eV.", "The rest of the states lies in shells that aren't named, such as most elements' outer s, or in no orbital, as between the atoms. At the Fermi level it is so large that the named shells are a poor description. Most metals' empty p shells aren't projected on, so their neighbours' counts and shares take in part of that weight.", "The remaining notes are on the crystal's structure and ground state.", "The magnetic order is undecided, since the lowest states are too close to rank with confidence."]}, "run_times": {"this_property": ["Our DFT code, r²SCAN single point with density of states (11 atoms, 320 k-points, 1,960-point k-mesh for the density of states): 50 s on 16 vCPUs (AMD EPYC)."]}}